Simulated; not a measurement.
{"formula": "IrPTe", "space_group": "Pbca", "property": "doping limits", "method": {"name": "r²SCAN supercells of the charged native defects, at one k-point, corrected for their size, and set against HSE06's band edges", "program": "VASP 6.6.1, with our DFT code for the band edges and the permittivity, and pydefect 0.10.1 for the correction", "known_error": "Where two crystals' limits differed by 0.75 eV or more, the one with the lower value had reached the higher measured carrier density in 26 of 26 p-type pairs, mostly against three oxides, and 36 of 47 n-type ones, and in wide gaps the limits can be too hopeful by 0.7 eV or more."}, "notes": ["A limit is the Fermi level at which the first of these native defects costs nothing, and says nothing of whether a dopant dissolves or is shallow.", "The remaining notes are on the crystal's structure and ground state.", "A real form can lie above another if it is made at high pressure or temperature. DFT can also misrank two forms, as r²SCAN puts rutile above anatase, and hcp Co above bcc."], "caution": "The crystal's structure or ground state is in some doubt; see the notes after the results.", "structure": {"cell": {"a": 6.069, "b": 6.089, "c": 12.305}, "sites": [["Ir", "8c", 0.0209, 0.174, 0.1418], ["P", "8c", 0.123, 0.5455, 0.1898], ["Te", "8c", 0.1197, 0.2112, 0.9271]], "relaxed_in": "r²SCAN", "starting_structure": "a calculated one from the Materials Project"}, "values": {"host_band_gap_eV": 1.53, "p_type_limit_above_valence_band_eV": 0.27, "n_type_limit_below_conduction_band_eV": -0.01, "growth_for_these_limits": "the best for each doping"}, "ground_state": {"method": "r²SCAN", "program": "our DFT code", "energy_above_hull_meV_per_atom": 36, "magnetic_order": "none"}, "notes_on_the_results": {"notes": ["The limits are from vacancies of Ir, P and Te; the vacancy of a whole PTe group; interstitial Ir, P and Te; the antisites Ir on P, Ir on Te, P on Ir, P on Te, Te on Ir and Te on P. Net charges are in brackets, with any spin. The elements' usual charges are no guide here, so each is taken with its electrons paired at growing charges of both signs, up to one that is too great for it, and beyond 4 only as far as its ions' full charges lead. Unpaired electrons are tried where one of those states has a level for them. A listed state needn't be the defect's stable one anywhere in the gap, and at a high charge may include carriers that the host traps beside it. A defect that rebuilds its bonds in a way that wasn't calculated may cost less, which would make a limit too hopeful. No group was calculated as an interstitial. The supercell has 96 atoms, and its images lie 12.2 Å apart. There, at one mean-value k-point, away from Γ, VASP relaxed 172 defect structures with PBEsol, and then, with r²SCAN, each defect's best at each charge that it held. A relaxation stops, often at its first step in the second functional, once it is predicted to gain under 4 meV more in the first or 8 meV in the second, and that gain is counted. One that runs out of steps may have up to 50 meV left. The size correction (after Kumagai and Oba) uses a static permittivity of 20 to 24 by axis.", "Aligned by the mean electrostatic potential, HSE06's valence-band top lies 0.38 eV below r²SCAN's, and its conduction-band bottom 0.10 eV above r²SCAN's, whose gap is 1.05 eV with the supercell's settings. These values leave out spin–orbit coupling, which hardly changes the ground state's gap. The chemical potentials are bounded by the crystal's competing phases, calculated in our DFT code with r²SCAN at 0 K. Any lower form of its own formula is ignored. These energies put the crystal 36 meV per atom above its competing phases of other formulas, so it is taken as level with them, which narrows the chemical potentials' range or fixes them.", "p-type limit: 0.27 eV, counted from the valence-band top into the gap. With the Fermi level there, Te on P (+) costs nothing. By HSE06's edges that is too near the edge to tell whether p-type doping is hindered. This is with chemical potentials, counted from the elements at 0 K, of −0.12 eV for Ir, −1.18 eV for P and −0.46 eV for Te, in equilibrium with solid IrP₂ from the Materials Project, solid IrTe₂ from the Materials Project and solid Ir₂P from the Materials Project.", "In that growth, with the Fermi level at the valence-band top, the formation energies, in the order in which the donors would pin it, are −0.27 eV for Te on P (+), 1.54 eV for the Te vacancy (2+), 2.63 eV for Te on Ir (3+), 1.77 eV for Ir on P (2+), 0.93 eV for the P vacancy (+), 3.86 eV for interstitial Te (4+), 4.11 eV for interstitial P (4+, spin 1/2), 3.14 eV for the Ir vacancy (3+), 3.25 eV for interstitial Ir (3+), 6.87 eV for interstitial Te (6+), 3.70 eV for interstitial P (3+), 6.24 eV for interstitial Te (5+, spin 1/2), 2.79 eV for P on Ir (2+), 4.43 eV for interstitial Te (3+, spin 1/2), 3.04 eV for Te on Ir (2+, spin 1/2), 3.04 eV for interstitial Ir (2+, spin 1/2), 3.29 eV for the Ir vacancy (2+, spin 1/2), 1.78 eV for Ir on P (+, spin 1/2), 2.16 eV for the Te vacancy (+, spin 1/2), 2.16 eV for Ir on Te (+), 4.36 eV for interstitial Te (2+), 4.36 eV for interstitial P (2+, spin 1/2), 3.26 eV for P on Ir (+, spin 1/2), 3.49 eV for interstitial Ir (+), 3.64 eV for the Ir vacancy (+), 3.67 eV for Te on Ir (+), 3.78 eV for the PTe vacancy (+) and 4.91 eV for interstitial P (+). Where a defect costs more at a greater charge, by these energies it never takes that charge with the Fermi level in the gap. For a lower form of interstitial Te (6+) there is only a rough estimate from PBEsol, by which it would pin the Fermi level later. Te on P (+) has 3 Ir at 2.53 Å and 1 Te at 2.72 Å, where P had 3 Ir at 2.37 to 2.42 Å and 1 Te at 2.54 Å.", "n-type limit: −0.01 eV, counted from the conduction-band bottom into the gap, and so inside the band. Only with the Fermi level there would P on Te (−) cost nothing. By HSE06's edges that is too near the edge to tell whether n-type doping is hindered. This is with chemical potentials, counted from the elements at 0 K, of −0.71 eV for Ir, −0.89 eV for P and −0.16 eV for Te, in equilibrium with solid IrP₂ from the Materials Project, solid IrTe₂ from the Materials Project and solid IrTe₃ (structure by analogy).", "In that growth, with the Fermi level at the conduction-band bottom, the formation energies, in the order in which the acceptors would pin it, are 0.01 eV for P on Te (−), 2.32 eV for the Ir vacancy (3−), 3.11 eV for the P vacancy (4−, spin 1/2), 4.36 eV for the Te vacancy (5−, spin 1/2), 2.63 eV for the P vacancy (3−, spin 1), 3.61 eV for the Te vacancy (4−), 3.09 eV for the Te vacancy (3−, spin 1/2), 2.45 eV for the P vacancy (2−, spin 3/2), 2.46 eV for the Ir vacancy (2−, spin 1/2), 5.08 eV for the PTe vacancy (4−, spin 1/2), 2.79 eV for the Te vacancy (2−, spin 1), 4.63 eV for interstitial Ir (3−), 4.80 eV for the PTe vacancy (3−, spin 1), 3.48 eV for Ir on P (2−), 4.27 eV for interstitial Ir (2−, spin 1/2), 2.14 eV for Ir on Te (−), 4.50 eV for the PTe vacancy (2−, spin 1/2), 2.45 eV for the P vacancy (−, spin 1), 2.80 eV for the Te vacancy (−, spin 1/2), 2.91 eV for the Ir vacancy (−, spin 1), 3.13 eV for Ir on P (−, spin 1/2), 3.93 eV for interstitial Ir (−), 8.66 eV for interstitial Te (2−), 4.76 eV for the PTe vacancy (−, spin 1), 5.74 eV for interstitial P (−) and 8.47 eV for interstitial Te (−, spin 1/2). Where a defect costs more at a greater charge, by these energies it never takes that charge with the Fermi level in the gap. P on Te (−) has 1 P at 2.31 Å and 3 Ir at 2.48 to 2.65 Å, where Te had 1 P at 2.54 Å and 3 Ir at 2.64 to 2.72 Å.", "The P vacancy (3+), the P vacancy (2+), the Te vacancy (4+), the Te vacancy (3+), the PTe vacancy (3+), the PTe vacancy (2+), Ir on P (4+), Ir on P (3+), Ir on Te (3+), Ir on Te (2+), P on Ir (4+), P on Ir (3+), P on Te (+), Te on P (3+) and Te on P (2+) are left out, since each doesn't hold that charge here, and takes electrons from the valence band or from distant atoms. The Te vacancy (6−), interstitial P (3−), interstitial P (2−), interstitial Te (4−), interstitial Te (3−), Ir on P (4−), Ir on P (3−), Ir on Te (3−), Ir on Te (2−), P on Ir (2−), P on Ir (−), P on Te (3−), P on Te (2−), Te on Ir (−) and Te on P (−) are left out, since each doesn't hold that charge here, and gives electrons to the conduction band or to distant atoms. Whether a defect holds a charge was tested only in PBEsol or r²SCAN, so a state that is left out might be held with the Fermi level between r²SCAN's band edge and HSE06's. Both limits lie beyond r²SCAN's own band edges, so such a state could pin the Fermi level sooner. One of the runs for each of interstitial Te (4+) and interstitial Te (2−) gave no usable energy, so a cheaper form may have been missed. A hole or an electron in a wide orbital that is made of a band's own states is taken to move with that band's edge from r²SCAN to HSE06. The formation energies above include that change, which is 0.75 eV for interstitial Ir (3+), 0.38 eV for interstitial Ir (2+, spin 1/2), 0.38 eV for interstitial P (4+, spin 1/2), 0.75 eV for interstitial Te (6+), 0.38 eV for interstitial Te (3+, spin 1/2), 0.38 eV for interstitial Te (5+, spin 1/2), 0.21 eV for the P vacancy (3−, spin 1), 0.10 eV for the P vacancy (2−, spin 3/2), 0.31 eV for the P vacancy (4−, spin 1/2), 0.21 eV for the Te vacancy (4−), 0.10 eV for the Te vacancy (3−, spin 1/2), 0.42 eV for the Te vacancy (5−, spin 1/2), 0.31 eV for the PTe vacancy (3−, spin 1), 0.42 eV for the PTe vacancy (4−, spin 1/2), 0.21 eV for interstitial Ir (3−), 0.10 eV for interstitial Ir (2−, spin 1/2), 0.21 eV for interstitial P (−), 0.21 eV for interstitial Te (2−), 0.10 eV for interstitial Te (−, spin 1/2), 0.21 eV for Ir on P (2−) and 0.10 eV for Ir on P (−, spin 1/2).", "The remaining notes are on the crystal's structure and ground state.", "Another structure of this formula, one built by analogy with a form of IrAsTe, in space group P2_13, lies 28 meV per atom below the crystal.", "Without spin–orbit coupling, a narrow gap in r²SCAN of a compound of Sb, Te, Hg or Tl can be too wide as well as too narrow."]}, "run_times": {"this_property": ["Our DFT code, r²SCAN single point (24 atoms, 24 k-points): 15 s on 4 vCPUs (AMD EPYC).", "Our DFT code, HSE06 single point with band energies (24 atoms, 75 k-points, bands at 4 k-points): 6.2 min on 32 vCPUs (AMD EPYC).", "Our DFT code, r²SCAN single point with band energies (24 atoms, 75 k-points, bands at 4 k-points): 10 s on 16 vCPUs (AMD EPYC).", "Our DFT code, r²SCAN DFPT Γ-point phonons, permittivity and Born charges with their ground state (24 atoms, 48 k-points, further k-points of its own for the field's response): 3.3 min on 16 vCPUs (AMD EPYC).", "pydefect, finite-size charge corrections, 238 runs: 2 to 4 s each on 4 vCPUs, summing to 9.2 min.", "Its runs, timed or not, include those on the perfect crystal, and any on an element, but not those behind its hull of competing phases."]}}